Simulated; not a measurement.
{"formula": "CsErZnSe3", "space_group": "Cmcm", "property": "the gap's shift by zero-point motion and by warming, and its slope", "method": {"name": "the gap with temperature, starting from the crystal as relaxed in r²SCAN+rVV10", "program": "VASP 6.6.1; our DFT code; the learned potential PET-OMat", "settings": {"functional": "r2SCAN"}, "run_in": "r²SCAN", "in_general": "Second-order perturbation theory (Allen, Heine and Cardona, non-adiabatic) shifts the ground state's band edges by PBEsol's or r²SCAN's harmonic phonons, corrected for long polar waves. Thermal expansion comes from a learned potential, which relaxes the crystal itself, and its effect from the ground state's method. Anharmonicity, spin–orbit coupling and excitons are omitted. PBE's zero-point shifts mostly lie within 25% of measured ones (Miglio and others, 2020), and slopes are usually too gentle. A run that names no functional takes r²SCAN where the tool allows that for the crystal, and otherwise PBEsol. In our tests on 15 crystals, r²SCAN's zero-point shifts were 40% over measured ones at the median. PBEsol's shifts are ABINIT's or Quantum ESPRESSO 7.5's, with our own pseudopotentials. r²SCAN's are VASP's, from displaced supercells. Our scripts join the sums and work out α, the expansion, supercells' force constants and, outside ABINIT, the longest waves.", "caveats": ["Its expansion is a learned potential's. Such potentials' expansions are typically 10 to 20% off measurement, and they often err on which axis expands more.", "Our PAW files hold the 4f electrons of Er in the core, as those of a trivalent ion, so its 4f moments and levels are left out unless a method treats that shell by name."]}, "structure": {"cell": {"a": 4.092, "b": 15.799, "c": 10.8}, "sites": [["Cs", "4c", 0, 0.2587, 0.25], ["Er", "4a", 0, 0, 0], ["Zn", "4c", 0, 0.5407, 0.25], ["Se", "4c", 0, 0.946, 0.25], ["Se", "8f", 0, 0.3817, 0.5564]], "relaxed_in": "r²SCAN+rVV10", "starting_structure": "a measured one from the Crystallography Open Database"}, "values": {"zero-point_shift_of_the_gap_with_r²SCAN's_phonons_in_meV": null, "shift_of_the_gap_at_300_K_from_the_static_crystal's_with_r²SCAN's_phonons_in_meV": null, "change_of_the_gap_with_temperature_near_300_K_with_r²SCAN's_phonons_in_meV/K": null, "change_of_the_gap_with_temperature_near_300_K_at_a_fixed_lattice_with_r²SCAN's_phonons_in_meV/K": -0.437, "zero-point_shift_of_the_gap_at_a_fixed_lattice_with_r²SCAN's_phonons_in_meV": -114, "shift_of_the_gap_at_300_K_at_a_fixed_lattice_with_r²SCAN's_phonons_in_meV": -208, "band_gap_at_300_K_with_r²SCAN's_phonons_in_eV": null, "Fröhlich_coupling_α_of_the_more_strongly_coupled_carrier_with_r²SCAN's_phonons": 2.3}, "notes_on_the_results": {"notes": ["The gap with temperature, by the non-adiabatic theory of Allen, Heine and Cardona in VASP, with r²SCAN's electrons and harmonic phonons in the ground state's own cell. Between the ground state's band edges this calculation has a gap of 2.61 eV.", "At a fixed lattice, zero-point motion moves the valence edge (at Γ) by +58 meV and the conduction edge (at the zone-boundary point k = (0, 1, 0)) by −56, and so the gap by −114. At 300 K these are +109, −100 and −208 meV.", "For comparison, the long-range field of polar phonons alone would bind a hole by 48 meV (α = 2.3, with ⟨√m⟩² = 0.78 electron masses), and an electron by 45 meV (α = 2.1, with ⟨√m⟩² = 0.69 electron masses). That is Fröhlich's αħω, with ε∞ = 5.1, ε₀ = 10.4 and a mean polar phonon of 21 meV. The Born charges and ε∞ are by perturbation theory in our DFT code, with r²SCAN.", "The phonons' mean energy is 15 meV. The atoms' root mean square displacements along one axis at 0 and 300 K are, in pm: Zn 4.9 and 11.6; Se 4.3 and 10.4; Cs 4.9 and 14.7; Er 3.6 and 10.2.", "The thermal expansion is by the quasi-harmonic approximation to first order, in the learned potential PET-OMat, on a structure that the potential relaxed and DFT didn't. Put on the ground state's own cell, it changes the volume by +0.42% at 0 K and +2.14% at 300 K, by which temperature it has changed a by +0.45%, b by +1.20% and c by +0.47%. In r²SCAN+rVV10 that moves the gap by +10 and +40 meV, with a slope of +0.116 meV/K near 300 K. Such potentials' expansions are typically 10 to 20% off measurement, and they often err on which axis expands more. No other learned potential that this tool uses knows all its elements, to check that by.", "At a fixed lattice, the gap changes by −0.437 meV/K near 300 K. With the expansion's +10 and +40 meV, its shifts at 0 and 300 K would be −104 and −169 meV, with a slope of −0.321 meV/K, but those totals count as no value.", "The phonons were calculated in one supercell, of 72 atoms and with one wave vector for its electrons, and interpolated to a mesh of 18×18×8, with a correction for longer polar waves. Halving that mesh moves the shifts at 0 and 300 K by 26 and 28 meV, and the slope by 0.01 meV/K. The sum's broadening, of 20 meV, makes the polar phonons' part of the slope a tenth or two too steep. The conduction edge's shift was taken 0.04 Å⁻¹ from it, at the nearest point that the sums' meshes hold, which makes it less sure."]}, "run_times": {"this_calculation": ["Our DFT code, r²SCAN single point (12 atoms, 81 k-points): 9 s on 4 vCPUs (AMD EPYC).", "Our DFT code, r²SCAN DFPT permittivity and Born charges with their ground state (12 atoms, 81 k-points, 768-point k-mesh for the field's response in a reduced basis): 7.6 min on 16 vCPUs (Intel Xeon).", "The learned potential PET-OMat, relaxation, and quasi-harmonic phonons in supercells (12-atom unit cell): 92 s on 4 vCPUs (AMD EPYC).", "Our DFT code, r²SCAN+rVV10 single point, 4 runs (12 atoms, 120 k-points): 12 to 13 s each on 4 vCPUs (AMD EPYC), summing to 50 s.", "Our DFT code, r²SCAN+rVV10 single point with band energies, 4 runs (12 atoms, 48 k-points, bands at 54 k-points): 7 to 11 s each on 16 vCPUs, summing to 36 s.", "Our DFT code, r²SCAN+rVV10 single point with band energies, 2 runs (12 atoms, 48 k-points, bands at 4 k-points): 13 to 14 s each on 4 vCPUs (AMD EPYC)."]}}